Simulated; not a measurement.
{"formula": "ZrPdGe", "space_group": "Pnma", "property": "Seebeck coefficient against doping and temperature", "of": {"carriers": "electrons"}, "method": {"name": "Boltzmann equation at a constant relaxation time, on r²SCAN's bands with spin–orbit coupling", "program": "The DFT code and BoltzTraP2 26.3.1", "known_error": "In our tests on six undoped semimetals at 300 K, it had the wrong sign in four, and missed the measured coefficients by 9 to 177 μV/K. In later tests with the DFT code on ScAs and WSi₂, whose bands overlap by over 1 eV, it had the right signs, and missed their small coefficients by up to 7 μV/K. Our only test on a doped crystal whose bands overlap by over 0.1 eV in r²SCAN was Cu₃SbSe₄, which is really a semiconductor, and there it missed measured coefficients by up to 340 μV/K."}, "notes": ["BoltzTraP2 interpolated the bands from 728 k-points that symmetry leaves distinct, and misses further points near the edges by about 3 meV.", "Each mass is that of one parabolic band with as many electrons and the same conductivity or Seebeck coefficient. Those are of the electrons alone, and count the undoped crystal's own among them.", "The values without an axis are for grains of all orientations side by side.", "While one sign of carrier conducts, the coefficient depends on how the relaxation time changes with energy, and not on its length. The second set of values has scattering in proportion to the density of states, which in doped crystals missed measurements by more, nearly always falling short, and sometimes had the wrong sign. Among undoped semimetals it had the measured sign in CoSi, NbP, NbAs, TaAs and ScAs, but on r²SCAN's bands not in Fe₂VAl.", "Doping only moves the Fermi level in the static crystal's bands, which is crude at 10²¹ per cm³. Phonon drag and polarons are left out, and whether the crystal can be so doped or so heated isn't calculated."], "caution": "Some of these results are doubtful; see the notes after them.", "values": {"net_doping_per_cm3": [1e+18, 1e+19, 1e+20, 1e+21], "seebeck_coefficient_microvolt_per_K": {"300 K": [-24, -26, -33, -41], "600 K": [-21, -23, -37, -74], "900 K": [-23, -25, -35, -87]}, "seebeck_coefficient_with_scattering_by_density_of_states_microvolt_per_K": {"300 K": [-18, -18, -17, 33], "600 K": [-25, -25, -21, 24], "900 K": [-24, -23, -20, 10]}, "seebeck_coefficient_by_axis_microvolt_per_K": {"a": {"300 K": [24, 24, 18, -63], "600 K": [43, 42, 27, -93], "900 K": [34, 33, 21, -85]}, "b": {"300 K": [-37, -38, -41, -31], "600 K": [-40, -42, -51, -56], "900 K": [-33, -33, -41, -67]}, "c": {"300 K": [-54, -55, -60, -44], "600 K": [-46, -48, -64, -89], "900 K": [-56, -58, -69, -113]}}, "conductivity_over_relaxation_time_1e18_per_ohm_m_s": {"300 K": [17, 17, 20, 44], "600 K": [22, 22, 23, 42], "900 K": [28, 28, 29, 41]}, "conductivity_over_relaxation_time_by_axis_1e18_per_ohm_m_s": {"a": {"300 K": [14, 14, 13, 21], "600 K": [16, 16, 15, 21], "900 K": [21, 21, 21, 24]}, "b": {"300 K": [24, 25, 29, 65], "600 K": [30, 30, 32, 60], "900 K": [37, 37, 38, 55]}, "c": {"300 K": [13, 13, 17, 46], "600 K": [18, 19, 20, 46], "900 K": [26, 26, 27, 45]}}, "undoped_seebeck_coefficient_microvolt_per_K": {"300 K": -24, "600 K": -21, "900 K": -23}, "undoped_seebeck_coefficient_with_scattering_by_density_of_states_microvolt_per_K": {"300 K": -18, "600 K": -25, "900 K": -24}, "undoped_seebeck_coefficient_by_axis_microvolt_per_K": {"a": {"300 K": 25, "600 K": 43, "900 K": 34}, "b": {"300 K": -37, "600 K": -40, "900 K": -32}, "c": {"300 K": -54, "600 K": -46, "900 K": -56}}, "undoped_conductivity_over_relaxation_time_1e18_per_ohm_m_s": {"300 K": 17, "600 K": 21, "900 K": 28}, "undoped_conductivity_over_relaxation_time_by_axis_1e18_per_ohm_m_s": {"a": {"300 K": 14, "600 K": 16, "900 K": 21}, "b": {"300 K": 24, "600 K": 30, "900 K": 37}, "c": {"300 K": 13, "600 K": 18, "900 K": 26}}, "undoped_carriers_of_each_sign_per_cm3": {"300 K": 1e+20, "600 K": 1.8e+20, "900 K": 3.4e+20}, "fermi_level_above_the_conduction_band_bottom_eV": {"300 K": [0.08, 0.09, 0.11, 0.29], "600 K": [0.09, 0.09, 0.11, 0.26], "900 K": [0.09, 0.09, 0.11, 0.22]}, "conductivity_mass_in_electron_masses": {"300 K": [0.31, 0.31, 0.34, 0.64], "600 K": [0.41, 0.42, 0.44, 0.7], "900 K": [0.6, 0.6, 0.61, 0.81]}, "seebeck_mass_in_electron_masses": {"300 K": [0.83, 0.83, 0.83, 1.4], "600 K": [0.94, 0.94, 0.96, 1.5], "900 K": [1.2, 1.2, 1.3, 1.6]}, "highest_power_factor_over_relaxation_time_1e10_W_per_m_K2_s": {"300 K": 7.2, "600 K": 23, "900 K": 31}, "doping_at_that_power_factor_per_cm3": {"300 K": 1e+21, "600 K": 1e+21, "900 K": 1e+21}, "seebeck_coefficient_at_that_power_factor_microvolt_per_K": {"300 K": -41, "600 K": -74, "900 K": -87}, "overlap_of_these_bands_eV": 0.25}, "structure": {"cell": {"a": 6.707, "b": 3.963, "c": 7.736}, "sites": [["Zr", "4c", 0.0299, 0.25, 0.1849], ["Pd", "4c", 0.1412, 0.25, 0.5614], ["Ge", "4c", 0.2521, 0.25, 0.8773]], "relaxed_in": "r²SCAN", "starting_structure": "a calculated one from the Materials Project"}, "ground_state": {"method": "r²SCAN", "program": "dft", "energy_above_hull_meV_per_atom": 0, "magnetic_order": "none"}, "notes_on_the_results": {"notes": ["The undoped crystal's own electrons and holes change the coefficient by 10 μV/K or more up to 10²⁰ per cm³ at 300 K, up to 10²¹ at 600 K and up to 10²¹ at 900 K, and the second set's often at heavier doping and lower temperature too. Those values hang on the overlap, and on giving electrons and holes the same relaxation time. HSE06 gives these bands no gap.", "The bands have an overlap of 0.25 eV, against an overlap of 0.28 eV without spin–orbit coupling. A narrow gap or an overlap can change much with the method, and these results with it.", "Within 0.3 eV of their bottom, the conduction bands have minima at a point near k = (0.38, 0, 0.4) (4 valleys). Here k is in the reciprocal axes of the conventional cell. Valleys with a barrier of under 15 meV between them count as one.", "If the real crystal has a gap, even HSE06 may leave it too narrow or closed, since the structure was relaxed without one, which can move the bonds that set it.", "The undoped values hang on the overlap, and the coefficient above all on the assumption that electrons and holes have the same relaxation time.", "The highest power factor is sought among the dopings of 10¹⁷ to 10²¹ per cm³ that give the coefficient the carriers' own sign, and leave the Fermi level within 0.5 eV of the overlap. At 300, 600 and 900 K it is still rising at one of those limits. At 300, 600 and 900 K its coefficient is under 100 μV/K in size, so the carriers' own conduction of heat would leave a poor thermoelectric."]}, "run_times": {"this_property": ["r²SCAN+SOC single point with band energies, 6 runs (12 atoms, 270 k-points): from 39 s (bands at 45 k-points) to 1.7 min (bands at 209 k-points) on 16 vCPUs (AMD EPYC), summing to 5.7 min.", "BoltzTraP2, band interpolation and Boltzmann transport (12 atoms, 13 bands, 728 irreducible k-points): 21 s on 4 vCPUs (AMD EPYC).", "BoltzTraP2, band interpolation and search for valleys (12 atoms, 13 bands, 728 irreducible k-points): 17 s on 4 vCPUs (AMD EPYC).", "Together these used 94 vCPU-minutes."]}}